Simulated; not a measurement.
{"formula": "CsLiThF6", "space_group": "P312", "property": "relaxed structure and formation energy", "method": {"name": "r²SCAN", "program": "our DFT code", "known_error": "On oxides and halides in our tests, it missed measured formation enthalpies by 0.07 eV per atom and volumes by 1% on average. Its competing phases and elements may have used any of our builds. Put on one zero, their energies agreed within 0.13 meV per atom in nine of ten, but about one magnetic run in fifty ended in another state."}, "notes": ["A learned potential took the relaxation's first steps, and DFT finished it. No distortion of lower symmetry was looked for, except any that an order of spins or orbitals brings, so the crystal may be unstable against one.", "The values with spin–orbit coupling rest on a further run, with no atom moved. All the others leave it out. In our tests on ThN and ThTe, the coupling raised the formation energy by 0.01 eV per atom in our DFT code, but by 0.06 and 0.03 in VASP.", "The hull is built from a list of measured and predicted phases of these elements, in the same method. Most of those were relaxed by a learned potential and then loosely by DFT, which in a few left the potential's cell as it was.", "In our tests the cohesive energies of Th to Cm missed by up to 1 eV per atom.", "The formation energy is relative to bcc Cs, bcc Li, fcc Th and F₂ molecules.", "Our list of phases has no other structure of this formula, so none was compared.", "Thorium has no stable isotope, so this crystal is radioactive.", "The gap of a halide in r²SCAN is typically 25 to 35% too narrow, by our tests.", "With spin–orbit coupling a gap in r²SCAN is usually too narrow, so it needn't be nearer the real one than the gap without."], "values": {"formation_energy_eV_per_atom": -3.755, "energy_above_hull_meV_per_atom": 140, "cohesive_energy_eV_per_atom": 5.25, "band_gap_eV": 7.02, "gap_is_direct": false, "least_direct_gap_eV": 7.18, "density_g_per_cm3": 4.31, "volume_Å3_per_atom": 20.82, "magnetic_order": "none", "formation_energy_with_spin_orbit_eV_per_atom": -3.757, "band_gap_with_spin_orbit_eV": 6.75, "least_direct_gap_with_spin_orbit_eV": 7.01, "dimensions_of_bonding": 3, "is_polar": false, "nearest_neighbours_Å": {"Li–F": 2.08, "Th–F": 2.23, "Cs–F": 3.02}, "neighbours": {"Cs": "6 F at 3.02 Å [CsF₆ octahedron, angles 77 to 106°]", "Li": "6 F at 2.08 Å [LiF₆ octahedron, angles 83 to 97°]", "Th": "6 F at 2.23 Å [ThF₆ octahedron, angles 76 to 97°]", "F": "1 Li at 2.08 Å, 1 Th at 2.23 Å and 1 Cs at 3.02 Å"}, "shortest_distances_of_other_pairs_Å": {"Li–Th": 3.31}, "lowest_mixture_of_other_formulas": [{"formula": "CsThF5", "space_group": "P2_1/c", "share_of_atoms": 0.778, "formation_energy_eV_per_atom": -4.103, "structure_is_by_analogy": true}, {"formula": "LiF", "space_group": "Fm-3m", "share_of_atoms": 0.222, "formation_energy_eV_per_atom": -3.171, "structure_is_from": "the Materials Project"}], "energy_above_that_mixture_meV_per_atom": 140}, "structure": {"cell": {"a": 5.734, "c": 6.58}, "sites": [["Cs", "1a", 0, 0, 0], ["Li", "1d", "1/3", "2/3", 0.5], ["Th", "1f", "2/3", "1/3", 0.5], ["F", "6l", 0.0207, 0.3891, 0.6807]], "relaxed_in": "r²SCAN", "before_relaxation": {"source": "a calculated one from the Alexandria database", "space_group": "P312", "cell": {"a": 5.843, "c": 6.562}, "sites": [["Cs", "1a", 0, 0, 0], ["Li", "1d", "1/3", "2/3", 0.5], ["Th", "1f", "2/3", "1/3", 0.5], ["F", "6l", 0.015, 0.3885, 0.6829]]}}, "notes_on_the_results": {"notes": ["Through its 6 F, Li shares edges with 3 Th. Through its 6 F, Th shares edges with 3 Li. That count leaves out Cs.", "No moments survive from a start with parallel spins.", "The band gap is indirect, from a point near k = (0.33, 0.33, 0.02) to Γ. The least direct gap lies at Γ. Here k is in the reciprocal axes of the conventional cell."]}, "run_times": {"relaxation_and_ground_state": ["The learned potential PET-MAD, first guess at the structure, which DFT may not use (9 atoms): 12 s on 4 vCPUs (AMD EPYC).", "Our DFT code, r²SCAN single point, 3 runs (9 atoms): from 6 s (48 k-points) to 18 s (4×4×4 k-mesh, spin-polarised) on 4 vCPUs (Intel Xeon), summing to 39 s.", "Our DFT code, r²SCAN relaxation (9 atoms, 4×4×4 k-mesh, 6 steps): 15 s on 4 vCPUs (Intel Xeon).", "Our DFT code, r²SCAN single point with band energies, 3 runs (9 atoms, 4×4×4 k-mesh): from 9 s (bands at 15 k-points) to 17 s (bands at 63 k-points) on 4 vCPUs (Intel Xeon), summing to 35 s.", "Our DFT code, r²SCAN+SOC single point with band energies (9 atoms, 48 k-points, bands at 10 k-points): 16 s on 4 vCPUs (Intel Xeon).", "Our DFT code, r²SCAN+SOC single point with band energies (9 atoms, 48 k-points, with a search for the band edges over many further k-points): 8 s on 16 vCPUs (Intel Xeon).", "Together these used 9.9 vCPU-minutes."]}}